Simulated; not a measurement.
{"formula": "Sr2ScIr4Sn3", "space_group": "P-4m2", "property": "electric field gradients and quadrupole couplings", "method": {"name": "r²SCAN", "program": "dft", "known_error": "These runs use's own PAW data, which differ from the ground state's."}, "notes": ["The gradients are for atoms at rest. Vzz is the tensor's principal value of largest size. A coupling is the size of eQVzz/h, for the isotope's tabulated quadrupole moment Q (Stone, IAEA, INDC(NDS)-0833, 2021). A site's number counts its element's sites in the structure's order.", "Spin–orbit coupling is left out, which can move the gradients at and beside Ir and Sn. In our tests it moved some heavy elements' by next to nothing, and Bi's in Bi₂Se₃ by over half."], "caution": "Some of these results are doubtful; see the notes after them.", "structure": {"cell": {"a": 4.402, "c": 11.396}, "sites": [["Sr", "2g", 0, 0.5, 0.2596], ["Sc", "1a", 0, 0, 0], ["Ir", "1c", 0.5, 0.5, 0.5], ["Ir", "1d", 0, 0, 0.5], ["Ir", "2g", 0, 0.5, 0.8629], ["Sn", "1b", 0.5, 0.5, 0], ["Sn", "2g", 0, 0.5, 0.6266]], "relaxed_in": "r²SCAN", "starting_structure": "a calculated one from the Alexandria database"}, "values": {"sites": {"Sr": {"Vzz_1e21_V_per_m2": 1.71, "asymmetry": 0.53, "isotope": "87Sr", "quadrupole_coupling_size_MHz": 12.6, "highest_NQR_line_MHz": 2.05}, "Sc": {"Vzz_1e21_V_per_m2": 1.9, "asymmetry": 0.0, "isotope": "45Sc", "quadrupole_coupling_size_MHz": 10.1, "highest_NQR_line_MHz": 2.17}, "Ir1": {"Vzz_1e21_V_per_m2": 11.7, "asymmetry": 0.0, "Vzz_axis": "along c", "isotope": "191Ir", "quadrupole_coupling_size_MHz": 230, "highest_NQR_line_MHz": 115}, "Ir2": {"Vzz_1e21_V_per_m2": 8.69, "asymmetry": 0.0, "Vzz_axis": "along c", "isotope": "191Ir", "quadrupole_coupling_size_MHz": 171, "highest_NQR_line_MHz": 85.7}, "Ir3": {"Vzz_1e21_V_per_m2": 28.7, "asymmetry": 0.68, "Vzz_axis": "at right angles to c", "isotope": "191Ir", "quadrupole_coupling_size_MHz": 566, "highest_NQR_line_MHz": 304}, "Sn1": {"Vzz_1e21_V_per_m2": 0.05, "asymmetry": 0.0}, "Sn2": {"Vzz_1e21_V_per_m2": -6.7, "asymmetry": 0.1}}}, "ground_state": {"method": "r²SCAN", "program": "dft", "energy_above_hull_meV_per_atom": 51, "magnetic_order": "none"}, "notes_on_the_results": {"notes": ["By Löwdin's projections in the DFT code, Ir1's d orbitals hold 8.20 electrons, and dxy + dx²−y² − (dxz + dyz)/2 − dz² is −0.19, with z along the axis of Vzz; Ir2's d orbitals hold 8.19 electrons, and dxy + dx²−y² − (dxz + dyz)/2 − dz² is −0.19, with z along the axis of Vzz; Ir3's d orbitals hold 8.29 electrons, and dxy + dx²−y² − (dxz + dyz)/2 − dz² is −0.11, with z along the axis of Vzz. These counts move charge from anions to cations, so they compare only between sites with like neighbours, and to about 0.03 electron. A positive imbalance makes Vzz more positive, but uneven p orbitals, which aren't counted, often outweigh it.", "The gradient at Ir1, Ir2 and Ir3 is less sure than the known error says.", "At Sr, Sc, Sn1 and Sn2, a coarser mesh of k-points may change the gradient by up to a quarter, or by 0.04 × 10²¹ V/m² where it is small."]}, "run_times": {"this_property": ["r²SCAN single point with electric field gradients (10 atoms, 1,690 k-points): 3.2 min on 4 vCPUs (Intel Xeon).", "r²SCAN single point with electric field gradients on a coarser k-mesh as a check (10 atoms, 800 k-points): 1.9 min on 4 vCPUs (Intel Xeon).", "r²SCAN single point (10 atoms, 384 k-points): 34 s on 4 vCPUs (AMD EPYC).", "Together these used 23 vCPU-minutes."]}}